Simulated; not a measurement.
{"formula": "La2HfFe9", "space_group": "R-3m", "property": "Bader charges", "method": {"name": "r²SCAN, with Bader's analysis of the density", "program": "our DFT code", "known_error": "In our tests on over 100 crystals, our DFT code's and VASP's mean charges of an element differed by 0.01 e in the median, and by about 0.3 e at most, in perchlorates, where our DFT code's match a calculation with all the electrons."}, "notes": ["Sites are numbered by element in the order of the structure's list, and are given only where an element's atoms differ by 0.05 e or more.", "A Bader charge is not an oxidation state: in a salt it's usually smaller, and in an alloy it also counts how the atoms share the space.", "Our own script averages the atoms' charges, and gives any maximum of the density on a bond between two like atoms of a non-metal or metalloid to those atoms.", "Electrons between the atoms, as in an electride, count as an atom's unless the density has a maximum there.", "The values leave out spin–orbit coupling.", "The remaining notes are on the crystal's structure and ground state.", "r²SCAN puts the magnetic metals Cr, Fe and Co too low in energy beside many of their compounds, so one that has been made can seem unstable, most of all where that element is among its competing phases.", "r²SCAN can give a metal moments that are too large, or that the real one lacks, and can choose the wrong order."], "structure": {"cell": {"a": 5.062, "c": 25.539}, "sites": [["La", "6c", 0, 0, 0.1397], ["Hf", "3a", 0, 0, 0], ["Fe", "3b", 0, 0, 0.5], ["Fe", "6c", 0, 0, 0.3328], ["Fe", "18h", 0.1648, 0.8352, 0.4104]], "relaxed_in": "r²SCAN", "starting_structure": "a guess, made by putting other elements into a known structure and scaling its cell"}, "values": {"mean_charges_e": {"La": 0.91, "Hf": 1.54, "Fe": -0.37}, "charges_of_unlike_sites_e": {"Fe1": -0.48, "Fe2": -0.36, "Fe3": -0.36}, "mean_basin_volumes_Å3": {"La": 20.5, "Hf": 15.8, "Fe": 14.7}}, "ground_state": {"method": "r²SCAN", "program": "our DFT code", "energy_above_hull_meV_per_atom": 195, "magnetic_order": "ferrimagnetic"}, "run_times": {"this_property": ["Our DFT code, r²SCAN single point with Bader charges (12 atoms, 500 k-points, spin-polarised): 54 s on 16 vCPUs (Intel Xeon)."]}}